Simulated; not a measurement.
{"formula": "Tl2ThSnS4", "space_group": "P2/m", "property": "relaxed structure and formation energy", "method": {"name": "r²SCAN+rVV10", "program": "our DFT code"}, "notes": ["A learned potential took the relaxation's first steps, and DFT finished it. No distortion of lower symmetry was looked for, except any that an order of spins or orbitals brings, so the crystal may be unstable against one.", "The values with spin–orbit coupling rest on a further run, with no atom moved. All the others leave it out. In our tests on ThN and ThTe, the coupling raised the formation energy by 0.01 eV per atom in our DFT code, but by 0.06 and 0.03 in VASP.", "The hull is built from a list of measured and predicted phases of these elements, in the same method. Most of those were relaxed by a learned potential and then loosely by DFT, which in a few left the potential's cell as it was.", "In our tests the cohesive energies of Th to Cm missed by up to 1 eV per atom.", "Without spin–orbit coupling, which lowers free atoms of Tl, Pb, Bi and Po, the cohesive energy is too high.", "A label such as Tl1 counts that element's sites, in the structure's order.", "The formation energy is relative to hcp Tl, fcc Th, grey Sn and orthorhombic S₈.", "Our list of phases has no other structure of this formula, so none was compared.", "Thorium has no stable isotope, so this crystal is radioactive.", "Without spin–orbit coupling, a narrow gap in r²SCAN+rVV10 of a compound of Sb, Te, Hg or Tl can be too wide as well as too narrow.", "With spin–orbit coupling a gap in r²SCAN+rVV10 is usually too narrow, so it needn't be nearer the real one than the gap without."], "structure": {"cell": {"a": 7.252, "b": 4.173, "c": 7.674, "beta": 107.82}, "sites": [["Tl", "1a", 0, 0, 0], ["Tl", "1e", 0.5, 0.5, 0], ["Th", "1f", 0, 0.5, 0.5], ["Sn", "1g", 0.5, 0, 0.5], ["S", "2m", 0.2261, 0, 0.7052], ["S", "2n", 0.2507, 0.5, 0.2934]], "relaxed_in": "r²SCAN+rVV10", "before_relaxation": {"source": "a calculated one from the Alexandria database", "space_group": "P2/m", "cell": {"a": 7.323, "b": 4.215, "c": 7.768, "beta": 107.78}, "sites": [["Tl", "1a", 0, 0, 0], ["Tl", "1e", 0.5, 0.5, 0], ["Th", "1f", 0, 0.5, 0.5], ["Sn", "1g", 0.5, 0, 0.5], ["S", "2m", 0.2227, 0, 0.7022], ["S", "2n", 0.2489, 0.5, 0.2956]]}}, "values": {"formation_energy_eV_per_atom": -1.127, "energy_above_hull_meV_per_atom": 49, "cohesive_energy_eV_per_atom": 4.48, "band_gap_eV": 1.03, "gap_is_direct": false, "least_direct_gap_eV": 1.37, "density_g_per_cm3": 6.67, "volume_Å3_per_atom": 27.64, "magnetic_order": "none", "formation_energy_with_spin_orbit_eV_per_atom": -1.084, "band_gap_with_spin_orbit_eV": 0.88, "least_direct_gap_with_spin_orbit_eV": 1.22, "dimensions_of_bonding": 3, "is_polar": false, "nearest_neighbours_Å": {"Th–S": 2.75, "Sn–S": 2.89, "Tl–S": 3.17}, "neighbours": {"Tl1": "6 S (2 at 3.17 and 4 at 3.20 Å) [TlS₆ octahedron, angles 79 to 101°]", "Tl2": "6 S (4 at 3.27 and 2 at 3.29 Å) [TlS₆ octahedron, angles 79 to 101°]", "Th": "6 S (2 at 2.75 and 4 at 2.82 Å) [ThS₆ octahedron, angles 84 to 96°]", "Sn": "6 S at 2.89 Å [SnS₆ octahedron, angles 83 to 97°]", "S1": "2 Th at 2.82 Å, 1 Sn at 2.89 Å and 3 Tl (1 at 3.17 and 2 at 3.27 Å)", "S2": "1 Th at 2.75 Å, 2 Sn at 2.89 Å and 3 Tl (2 at 3.20 and 1 at 3.29 Å)"}, "lowest_mixture_of_other_formulas": [{"formula": "Tl4ThS4", "space_group": "C2/m", "share_of_atoms": 0.562, "formation_energy_eV_per_atom": -1.082, "structure_is_from": "Alexandria"}, {"formula": "SnS", "space_group": "Pnma", "share_of_atoms": 0.25, "formation_energy_eV_per_atom": -0.522, "structure_is_from": "the Materials Project"}, {"formula": "ThS2", "space_group": "Pnma", "share_of_atoms": 0.188, "formation_energy_eV_per_atom": -2.329, "structure_is_from": "the Materials Project"}], "energy_above_that_mixture_meV_per_atom": 49}, "notes_on_the_results": {"notes": ["Through its 6 S, Tl1 shares edges with 6 Tl, 4 Th and 2 Sn, and corners with 6 Sn. Through its 6 S, Tl2 shares edges with 6 Tl, 2 Th and 4 Sn, and corners with 6 Th. Through its 6 S, Th shares edges with 6 Tl, 2 Th and 4 Sn, and corners with 6 Tl. Through its 6 S, Sn shares edges with 6 Tl, 4 Th and 2 Sn, and corners with 6 Tl.", "No moments survive from a start with parallel spins.", "The band gap is indirect, from the zone-boundary point k = (0.5, 0, −0.5) to the zone-boundary point k = (0.5, 0.5, −0.5). The least direct gap lies at Γ. Here k is in the reciprocal axes of the conventional cell."], "on_the_method": {"known_error": "On compounds with a large volume per atom in our tests, it missed measured formation enthalpies by 0.06 eV per atom and volumes by 1.7% on average. Its competing phases and elements may have used any of our builds. Put on one zero, their energies agreed within 0.13 meV per atom in nine of ten, but about one magnetic run in fifty ended in another state."}}, "run_times": {"relaxation_and_ground_state": ["The learned potential PET-MAD, first guess at the structure, which DFT may not use (8 atoms): 9 s on 4 vCPUs (Intel Xeon).", "Our DFT code, r²SCAN+rVV10 single point, 2 runs (8 atoms): 12 s (32 k-points) and 16 s (48 k-points, spin-polarised) on 4 vCPUs (Intel Xeon).", "Our DFT code, r²SCAN+rVV10 relaxation (8 atoms, 48 k-points, 6 steps): 17 s on 4 vCPUs (Intel Xeon).", "Our DFT code, r²SCAN+rVV10 relaxation (8 atoms, 168 k-points, 4 steps): 14 s on 16 vCPUs (Intel Xeon).", "Our DFT code, r²SCAN+rVV10 single point with band energies (8 atoms, 48 k-points, bands at 112 k-points): 9 s on 16 vCPUs (Intel Xeon).", "Our DFT code, r²SCAN+rVV10 single point with band energies (8 atoms, 48 k-points, bands at 26 k-points): 18 s on 4 vCPUs (Intel Xeon).", "Our DFT code, r²SCAN+rVV10+SOC single point with band energies, 2 runs (8 atoms, 32 k-points): 6 s (bands at 11 k-points) and 15 s (with a search for the band edges over many further k-points) on 16 vCPUs (Intel Xeon).", "Together these used 17 vCPU-minutes."]}}